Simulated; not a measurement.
{"formula": "Ca2U2O7", "space_group": "P-1", "property": "Bader charges", "method": {"name": "r²SCAN+U (U = 1 eV on uranium), with Bader's analysis of the density", "program": "our DFT code", "known_error": "In our tests on over 100 crystals, our DFT code's and VASP's mean charges of an element differed by 0.01 e in the median, and by about 0.3 e at most, in perchlorates, where our DFT code's match a calculation with all the electrons."}, "notes": ["Sites are numbered by element in the order of the structure's list, and are given only where an element's atoms differ by 0.05 e or more.", "A Bader charge is not an oxidation state: in a salt it's usually smaller, and in an alloy it also counts how the atoms share the space.", "Our own script averages the atoms' charges, and gives any maximum of the density on a bond between two like atoms of a non-metal or metalloid to those atoms.", "The values leave out spin–orbit coupling.", "The remaining notes are on the crystal's structure and ground state.", "The ground state's moments on uranium are the spins alone, without the orbital moments that spin–orbit coupling brings. The real moments on uranium, and their order, may be quite different, or they may vanish.", "In our tests on UO₂, CeO₂ and CeF₃, the gap in r²SCAN+U was about 1 to 3 eV too narrow (against the measured gaps in Chen and Kaltsoyannis, J. Phys. Chem. C 126, 11426, 2022; Lukens et al., Chemical Science, 2023; and Itoh et al., Journal of Luminescence, 2009).", "With spin–orbit coupling a gap in r²SCAN+U is usually too narrow, so it needn't be nearer the real one than the gap without.", "r²SCAN+U can choose the wrong magnetic order, or give one to a crystal that really has none."], "caution": "The crystal's structure or ground state is in some doubt; see the notes after the results.", "values": {"mean_charges_e": {"Ca": 1.63, "U": 2.8, "O": -1.27}, "charges_of_unlike_sites_e": {"O1": -1.29, "O2": -1.3, "O3": -1.28, "O4": -1.23, "O5": -1.25, "O6": -1.2, "O7": -1.31}, "mean_basin_volumes_Å3": {"Ca": 12.3, "U": 15.7, "O": 15.0}}, "structure": {"cell": {"a": 6.383, "b": 6.858, "c": 7.855, "alpha": 89.66, "beta": 72.17, "gamma": 79.62}, "sites": [["Ca", "2i", 0.469, 0.2577, 0.3802], ["Ca", "2i", 0.4931, 0.2356, 0.8769], ["U", "1a", 0, 0, 0], ["U", "1b", 0, 0, 0.5], ["U", "2i", 0.013, 0.5276, 0.2461], ["O", "2i", 0.0647, 0.3016, 0.0244], ["O", "2i", 0.067, 0.3054, 0.4456], ["O", "2i", 0.0713, 0.8663, 0.2298], ["O", "2i", 0.3153, 0.4459, 0.6714], ["O", "2i", 0.3323, 0.9223, 0.4464], ["O", "2i", 0.3407, 0.4795, 0.1682], ["O", "2i", 0.3466, 0.9288, 0.8889]], "relaxed_in": "r²SCAN+U (U = 1 eV on uranium)", "starting_structure": "a guess, made by putting other elements into another crystal's structure, and relaxing or resizing it with learned potentials"}, "ground_state": {"method": "r²SCAN+U", "program": "our DFT code", "energy_above_hull_meV_per_atom": 0, "magnetic_order": "ferromagnetic", "kind_of_order_is_decided_in_this_method": false}, "notes_on_the_results": {"notes": ["The remaining notes are on the crystal's structure and ground state.", "The magnetic order is undecided, since the lowest states are too close to rank with confidence.", "The gap depends on the order: in r²SCAN+U and on the same k-points, another state, with opposed spins and no net moment, has a gap that is 0.19 eV wider."]}, "run_times": {"this_property": ["Our DFT code, r²SCAN+U single point with Bader charges (22 atoms, 144 k-points, spin-polarised): 1.9 min on 16 vCPUs (Intel Xeon)."]}}